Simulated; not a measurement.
{"formula": "La2GeTe", "space_group": "R-3m", "property": "electric field gradients and quadrupole couplings", "method": {"name": "r²SCAN+rVV10", "program": "dft", "known_error": "In our tests on 74 crystals, 83 quadrupole couplings of various elements lay typically 10% from the measured ones, and within 25% four times in five, though small ones can be far off."}, "notes": ["The gradients are for atoms at rest. Vzz is the tensor's principal value of largest size. A coupling is the size of eQVzz/h, for the isotope's tabulated quadrupole moment Q (Stone, IAEA, INDC(NDS)-0833, 2021).", "Spin–orbit coupling is left out, which can move the gradients at and beside Te. In our tests it moved some heavy elements' by next to nothing, and Bi's in Bi₂Se₃ by over half."], "caution": "Some of these results are doubtful; see the notes after them.", "values": {"sites": {"La": {"Vzz_1e21_V_per_m2": 0.33, "asymmetry": 0.0, "Vzz_axis": "along c", "isotope": "139La", "quadrupole_coupling_size_MHz": 1.65, "highest_NQR_line_MHz": 0.354}, "Ge": {"Vzz_1e21_V_per_m2": 1.16, "asymmetry": 0.0, "isotope": "73Ge", "quadrupole_coupling_size_MHz": 5.52, "highest_NQR_line_MHz": 0.919}, "Te": {"Vzz_1e21_V_per_m2": -1.24, "asymmetry": 0.0}}}, "structure": {"cell": {"a": 4.484, "c": 22.432}, "sites": [["La", "6c", 0, 0, 0.2586], ["Ge", "3a", 0, 0, 0], ["Te", "3b", 0, 0, 0.5]], "relaxed_in": "r²SCAN+rVV10", "starting_structure": "a calculated one from the Alexandria database"}, "ground_state": {"method": "r²SCAN+rVV10", "program": "dft", "energy_above_hull_meV_per_atom": 0, "magnetic_order": "none"}, "notes_on_the_results": {"notes": ["At Ge and Te, a coarser mesh of k-points may change the gradient by up to a quarter, or by 0.04 × 10²¹ V/m² where it is small.", "The remaining notes are on the crystal's structure and ground state.", "The ground state's bands, in r²SCAN+rVV10, touch or overlap only slightly, and that functional can close a real gap."]}, "run_times": {"this_property": ["r²SCAN+rVV10 single point with electric field gradients, 2 runs (4 atoms): 9 s (2,916 k-points) and 20 s (8,000 k-points) on 16 vCPUs (AMD EPYC)."]}}